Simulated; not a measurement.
{"step": "CH3C* → CH2C* + H*", "face": "NiSi(111)", "about": "Part of a network of reactions for the thermal atomic layer deposition of NiSi on itself. The slab was cut from the crystal at rev-vdW-DF2's lattice (a = 5.156, b = 3.364, c = 5.600 Å), and is 8.2 Å thick, with its lowest 57% of atoms held and Ni and Si outermost. In rev-vdW-DF2 it had the lowest surface energy, by only 1 to 3%, of 39 endings of 9 low-index faces that aren't polar, each in its smallest cell, at chemical potentials midway between those of the film's equilibria with its two neighbouring solids. In rev-vdW-DF2's tests of this slab with Cl, CO and an adatom, a finer k-mesh than the energies' moved an energy of adsorption by up to 0.01 eV (0.8%), a wider cell (where the site was the same) by 0.009 eV (0.7%), and more held layers by 0.03 eV (2.3%), where the percentages are of those energies' mean size.", "method": "Plane-wave PAW DFT in our DFT code. rev-vdW-DF2 made the structures and vibrations, from starts that learned potentials proposed, and r²SCAN+rVV10, optB88-vdW and RPBE are single points on those structures. optB88-vdW is close kin to rev-vdW-DF2, so their agreement shows little, and RPBE has no dispersion, so it binds large fragments too weakly. A star marks what is adsorbed. Each fragment is alone in its cell on a clean face, where a film that grows is crowded and rough. Energies are electronic, with no zero-point energy unless they say so. The slab is Ni42Si48, with its lowest 51 atoms held, in a cell of 1.16 nm² by 25 Å, with a dipole correction. Its k-mesh is 2×2 shifted for structures and 3×3 shifted for energies, which are extrapolated from a Gaussian smearing of 0.2 eV. Each energy had a search for lower electronic states. rev-vdW-DF2's also tested for a magnet, and the other methods have spin only where it found one. Wavenumbers are with the slab held still, so by the reduced mass the stretch of a bond to one of its atoms is too low, by up to about half where that atom is much the lighter. Reactants and products are each at their lowest found, and apart, from runs that aren't among those timed here. Atoms count as bonded within 1.22 times the sum of their covalent radii plus 0.1 Å, and hollows of different stacking aren't told apart.", "search": "The learned potential PET-MAD began 18 scans and 40 guesses with the bonds half made, and refined the lowest, which it also tried at 24 other places. Another learned potential climbed from 32 copies of the lowest tops. DFT tried 2 of the lowest paths, and a lower one may exist. Moves between sites and conformers are taken to be faster than the step. One calculator jumped between all these structures, which is the likely cause of any warning on its trajectory's energy.", "known_errors": ["Against 15 barriers of small molecules on Ru, Rh, Ir and NiAl, derived from measurements (three are those of functionals that match molecular beams, one of them RPBE), the mean absolute error was 0.41 eV (46% of the mean size) in rev-vdW-DF2, 0.50 (55%) in r²SCAN+rVV10, 0.35 (39%) in optB88-vdW and 0.16 (18%) in RPBE. On average rev-vdW-DF2 put the 7 from the gas 0.56 eV (77%) too low, the 5 splittings on the surface 0.29 eV (31%) too low and the 3 recombinations 0.28 eV (22%) too high. In rev-vdW-DF2, 29 differences between them of over 0.2 eV (0.87 on average) were 58% off, and 86% had the right sign. So rev-vdW-DF2 missed our pass mark (0.2 eV and 25%, with differences under 50% off and 85% right in sign). RPBE met it. Trends between faces are barely tested. No measured case had a halogen, a precursor or a large ligand, or was on Mo or a silicide.", "A random 162 steps were searched again on PET-MAD alone, about three times as hard and from another seed. In rev-vdW-DF2 its top was over 0.1 eV lower (about 14% of a typical barrier) in 24, and that much higher in 11. Only 10 of the lower ones were converged saddles that lead to the products, and those were at most 0.5 eV lower.", "As a test of the program alone, VASP made r²SCAN+rVV10 single points on the same structures for 1099 steps of smaller fragments without spin. Its barriers differed from our DFT code's by a mean 0.004 eV (0.6% of their mean size), and by at most 0.03."], "outcome": "The top is a saddle that was converged on DFT's forces, with a negative curvature along its mode. DFT relaxations from its two sides gave the structures before and after it. Those could stop at 0.05 eV/Å, so either may be a shelf and no true minimum.", "top_above_the_reactants_eV": {"rev-vdW-DF2": 0.89, "r²SCAN+rVV10": 0.83, "optB88-vdW": 0.9, "RPBE": 1.04, "range": "0.21 eV, 23% of their mean size (0.07 eV without RPBE)"}, "reaction_energy_eV": {"rev-vdW-DF2": -0.26, "r²SCAN+rVV10": -0.45, "optB88-vdW": -0.26, "RPBE": -0.15, "range": "0.30 eV, 107% of their mean size (0.19 eV without RPBE)", "signs": "agree"}, "rates": {"about": "By transition-state theory, at kT/h over the highest in free energy of the top and the two sides, with no tunnelling, diffusion or count of equivalent paths. Where two fragments meet, a constant is per site, and is to be multiplied by both coverages. The adsorbate's atoms vibrate harmonically on a rigid slab, with imaginary modes and those under 50 cm⁻¹ raised to that, which understates the entropy of what is loosely bound.", "°C": [200, 300, 400], "forward": {"rev-vdW-DF2_zero_point_change_to_the_top_eV": -0.14, "rev-vdW-DF2_prefactor_over_the_top_at_300_°C_per_s": "2.5e+12", "log10_rate_constant_per_s": {"rev-vdW-DF2": [4.4, 5.8, 6.8], "r²SCAN+rVV10": [5.0, 6.3, 7.2], "optB88-vdW": [4.2, 5.6, 6.7], "RPBE": [2.7, 4.4, 5.7], "range": [2.3, 1.9, 1.5], "range_without_RPBE": [0.8, 0.7, 0.5]}}, "backward": {"rev-vdW-DF2_zero_point_change_to_the_top_eV": -0.05, "rev-vdW-DF2_prefactor_over_the_top_at_300_°C_per_s": "1.6e+13", "log10_rate_constant_per_s": {"rev-vdW-DF2": [1.4, 3.6, 5.0], "r²SCAN+rVV10": [0.0, 2.4, 4.0], "optB88-vdW": [1.3, 3.4, 4.9], "RPBE": [1.0, 3.2, 4.7], "range": [1.4, 1.2, 1.0], "range_without_RPBE": [1.4, 1.2, 1.0]}}}, "in_rev-vdW-DF2": {"apart": {"CH3C*": "C to 3 Si", "CH2C*": "C to 1 Ni and 2 Si; C to 1 Si", "H*": "H to 1 Si"}, "along_the_path": {"before": {"eV_against_the_top_on_the_structures_mesh": -0.54, "parting_C2–H5_Å": 1.1, "bonded": "C to 1 Ni and 2 Si"}, "top": {"eV_against_the_top_on_the_structures_mesh": 0.0, "parting_C2–H5_Å": 1.59, "bonded": "C to 1 Ni and 2 Si; H to 1 Si"}, "after": {"eV_against_the_top_on_the_structures_mesh": -0.31, "parting_C2–H5_Å": 3.08, "bonded": "C to 2 Si; H to 1 Si"}}, "at_the_top": {"bonds_to_the_slab_Å": {"C1–Si(s)": [1.88, 1.88], "C1–Ni(s)": [2.26], "H5–Si(s)": [1.6]}, "own_bonds_Å": {"C1–C2": 1.41, "C2–H3": 1.1, "C2–H4": 1.1}, "bader_charge_e": -1.79, "bader_charges_e": {"C1": -1.45, "C2": -0.04, "H3": 0.05, "H4": 0.05, "H5": -0.41}, "work_function_eV": {"clean": 4.92, "with_it": 4.64}, "d_band_centre_of_the_bonded_atoms_when_clean_eV": -2.19, "largest_move_of_a_slab_atom_Å": 0.3, "wavenumbers_cm-1": "850i 188 240 355 446 476 635 906 984 1054 1226 1416 1576 2979 3061", "structure_Å": "C1 0.00 0.00 0.47; C2 0.04 -0.72 1.68; H3 -0.86 -1.23 2.03; H4 0.75 -0.43 2.47; H5 0.82 -2.09 1.43; Ni(s) 0.56 -0.95 -1.50; Si(s) -1.57 0.02 -0.56; Si(s) 1.55 0.77 -0.26; Si(s) 1.42 -2.54 0.02"}}, "run_times": ["a search for a fragment's poses with the learned potential PET-MAD (95 atoms): 187 s on 16 vCPUs (AMD EPYC).", "a search for a step's saddles with the learned potential PET-MAD (95 atoms): 1,190 s on 16 vCPUs (AMD EPYC).", "rev-vdW-DF2 search for a saddle and its ends in our DFT code, with the learned potential PET-MAD choosing the steps (95 atoms): 676 s on 16 vCPUs (AMD EPYC).", "rev-vdW-DF2 relaxation of a slab in our DFT code (90 atoms): 40 s on 16 vCPUs (AMD EPYC).", "rev-vdW-DF2 single point on a slab in our DFT code, with a search for lower electronic states, 3 runs (90 to 95 atoms): 27 to 332 s each on 16 vCPUs (AMD EPYC).", "r²SCAN+rVV10 single point on a slab in our DFT code, with a search for lower electronic states, 2 runs (90 to 95 atoms): 126 to 216 s each on 16 vCPUs (AMD EPYC).", "optB88-vdW single point on a slab in our DFT code, with a search for lower electronic states, 2 runs (90 to 95 atoms): 44 to 76 s each on 16 vCPUs (AMD EPYC).", "RPBE single point on a slab in our DFT code, with a search for lower electronic states, 2 runs (90 to 95 atoms): 29 to 68 s each on 16 vCPUs (AMD EPYC).", "searches for saddles and their ends with a learned potential, and not DFT (95 atoms): 9 s on one shared H100.", "rev-vdW-DF2 force constants of an adsorbate by finite differences in our DFT code (95 atoms): 663 s on 16 vCPUs (AMD EPYC)."]}